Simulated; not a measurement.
{"formula": "TiFeCoAl", "space_group": "F-43m", "property": "phonon spectrum", "method": {"name": "harmonic phonons by finite displacements in r²SCAN", "program": "The DFT code for the forces and phonopy 4.13 for the interpolation, with our own scripts for the force constants and sums", "known_error": "In our tests of r²SCAN on insulators without moments, the highest optical frequency at Γ, without any longitudinal shift, was typically 1.3% from the measured one (91 crystals) and the entropy at 298 K 1.2% (62), with nine in ten within about 6 and 4%, but one soft polar mode was 30% too low."}, "notes": ["The force constants are from frozen waves at 6 distinct wavevectors, on a superlattice that is at least 11 Å across.", "The LO–TO splitting is from Born charges and ε∞ found by perturbation theory with r²SCAN.", "The optical frequencies at Γ are without the shift of the longitudinal modes.", "The sums over the modes are given whether or not the crystal survives to each temperature, and leave out anharmonicity and thermal expansion.", "An instability between the calculated wavevectors could be missed, as could a weak one to a uniform strain.", "The Debye temperature is that of a Debye spectrum with the same mean frequency, and can lie far from the usual one, which rests on the sound waves.", "The dispersion's lines are in the reciprocal axes of the conventional cell, and run from Γ up to the wave that doubles the primitive cell. A point with * is interpolated, which is least sure for the lowest branches, and can make a real mode imaginary. At ζ = 0 the longitudinal modes have their shift for that direction.", "The remaining notes are on the crystal's structure and ground state.", "In an intermetallic compound, boride, carbide or silicide of a transition metal, the gap in r²SCAN can be too wide as well as too narrow."], "structure": {"cell": {"a": 5.761}, "sites": [["Ti", "4a", 0, 0, 0], ["Fe", "4c", 0.25, 0.25, 0.25], ["Co", "4d", 0.75, 0.75, 0.75], ["Al", "4b", 0.5, 0.5, 0.5]], "relaxed_in": "r²SCAN", "starting_structure": "a calculated one from the Materials Project"}, "values": {"has_imaginary_modes": false, "highest_frequency_cm-1": 441, "optical_frequencies_at_gamma_cm-1": [286, 286, 286, 298, 298, 298, 366, 366, 366], "highest_longitudinal_frequency_at_gamma_cm-1": 388, "frequencies_at_zone_boundary_cm-1": {"L": [196, 196, 215, 215, 250, 291, 294, 294, 312, 360, 363, 363], "X": [222, 222, 231, 231, 241, 245, 245, 258, 283, 380, 380, 441]}, "dispersion_cm-1": {"(ζ, 0, 0)": {"ζ = 0": [0, 0, 0, 286, 286, 289, 298, 298, 339, 366, 366, 388], "ζ = 1/4*": [68, 68, 110, 277, 277, 287, 295, 295, 330, 369, 369, 399], "ζ = 1/2": [133, 133, 196, 255, 255, 280, 286, 286, 300, 374, 374, 423], "ζ = 3/4*": [190, 190, 234, 234, 247, 262, 268, 268, 276, 378, 378, 438], "ζ = 1": [222, 222, 231, 231, 241, 245, 245, 258, 283, 380, 380, 441]}, "(ζ, ζ, 0)": {"ζ = 0": [0, 0, 0, 286, 286, 289, 298, 298, 339, 366, 366, 388], "ζ = 1/4*": [90, 95, 152, 267, 275, 279, 292, 299, 336, 365, 370, 390], "ζ = 1/2": [162, 178, 231, 245, 259, 262, 279, 284, 324, 363, 374, 382], "ζ = 3/4*": [210, 225, 227, 238, 241, 254, 258, 262, 297, 372, 378, 417], "ζ = 1": [222, 222, 231, 231, 241, 245, 245, 258, 283, 380, 380, 441]}, "(ζ, ζ, ζ)": {"ζ = 0": [0, 0, 0, 286, 286, 289, 298, 298, 339, 366, 366, 388], "ζ = 1/8*": [58, 58, 97, 282, 282, 282, 298, 298, 340, 366, 366, 389], "ζ = 1/4*": [112, 112, 180, 267, 267, 269, 298, 298, 339, 366, 366, 381], "ζ = 3/8*": [160, 160, 237, 242, 242, 270, 296, 296, 330, 364, 364, 366], "ζ = 1/2": [196, 196, 215, 215, 250, 291, 294, 294, 312, 360, 363, 363]}}, "density_of_states": {"bin_width_cm-1": 25, "percent_of_modes": [0, 0, 0, 1, 1, 2, 3, 5, 9, 17, 16, 16, 4, 1, 12, 9, 3, 1]}, "mean_frequency_cm-1": 278, "mean_frequency_by_element_cm-1": {"Ti": 277, "Fe": 254, "Co": 238, "Al": 342}, "debye_temperature_of_the_mean_frequency_K": 533, "widest_gap_cm-1": 20, "branch_groups": [{"branches": 9, "range_cm-1": [0, 340], "kinetic_energy_percent": {"Co": 32, "Fe": 31, "Ti": 28}}, {"branches": 3, "range_cm-1": [360, 441], "kinetic_energy_percent": {"Al": 73, "Ti": 15}}], "zero_point_energy_meV_per_atom": 51.7, "vibrational_free_energy_meV_per_atom": {"50 K": 52, "100 K": 51, "200 K": 43, "298 K": 26, "600 K": -66, "1000 K": -245}, "vibrational_entropy_J_per_K_mol_atoms": {"50 K": 0.4, "100 K": 3.3, "200 K": 12.6, "298 K": 20.5, "600 K": 36.5, "1000 K": 49.0}, "isochoric_heat_capacity_J_per_K_mol_atoms": {"50 K": 1.4, "100 K": 8.3, "200 K": 18.0, "298 K": 21.4, "600 K": 24.0, "1000 K": 24.6}, "isochoric_specific_heat_at_298_K_J_per_g_K": 0.451, "mean_on_site_force_constant_N_per_m": {"Ti": 230, "Fe": 223, "Co": 207, "Al": 194}, "rms_displacement_along_one_axis_at_298_K_Å": {"Ti": 0.054, "Fe": 0.054, "Co": 0.055, "Al": 0.06}, "rms_displacement_along_one_axis_at_0_K_Å": {"Ti": 0.037, "Fe": 0.036, "Co": 0.036, "Al": 0.044}}, "ground_state": {"method": "r²SCAN", "program": "dft", "energy_above_hull_meV_per_atom": 0, "magnetic_order": "none"}, "notes_on_the_results": {"notes": ["The zone's boundary is listed only where a wave doubles the cell. The softest mode there has 52% of its kinetic energy on Co, 32% on Ti and 16% on Fe, and moves the atoms mostly across the wavevector. Co moves furthest."]}, "run_times": {"this_property": ["r²SCAN single point, 5 runs (4 atoms, 12×12×12 k-mesh): 8 to 43 s each on 4 vCPUs (AMD EPYC), summing to 2.8 min.", "r²SCAN single point, 14 runs: from 23 s (8 atoms, 864 k-points) to 69 s (16 atoms, 432 k-points) on 16 vCPUs (AMD EPYC), summing to 10 min.", "r²SCAN DFPT permittivity and Born charges with their ground state (4 atoms, 9×9×9 k-mesh, 16×16×16 k-mesh for the density and further k-points of its own for the field's response): 26 s on 16 vCPUs (AMD EPYC).", "phonopy, phonon spectrum and thermal properties from given force constants (4 atoms): 2 s on 4 vCPUs (Intel Xeon).", "phonopy, phonon density of states from given force constants (4 atoms): 2 s on 4 vCPUs (Intel Xeon).", "phonopy, phonon dispersion from given force constants (4 atoms): 2 s on 4 vCPUs (Intel Xeon).", "Together these used 3.0 vCPU-hours."]}}